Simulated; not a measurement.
{"formula": "WMo3Te2Se6", "space_group": "P-6m2", "property": "electric field gradients and quadrupole couplings", "method": {"name": "r²SCAN+rVV10", "program": "dft", "known_error": "In our tests on 74 crystals, 83 quadrupole couplings of various elements lay typically 10% from the measured ones, and within 25% four times in five, though small ones can be far off."}, "notes": ["The gradients are for atoms at rest. Vzz is the tensor's principal value of largest size. A coupling is the size of eQVzz/h, for the isotope's tabulated quadrupole moment Q (Stone, IAEA, INDC(NDS)-0833, 2021). A site's number counts its element's sites in the structure's order.", "Spin–orbit coupling is left out, which can move the gradients at and beside W and Te. In our tests it moved some heavy elements' by next to nothing, and Bi's in Bi₂Se₃ by over half.", "We haven't compared a gradient at W with measurement, so the known error doesn't cover it.", "The remaining notes are on the crystal's structure and ground state.", "Without spin–orbit coupling, a narrow gap in r²SCAN+rVV10 of a compound of Sb, Te, Hg or Tl can be too wide as well as too narrow.", "With spin–orbit coupling a gap in r²SCAN+rVV10 is usually too narrow, so it needn't be nearer the real one than the gap without."], "caution": "The crystal's structure or ground state is in some doubt; see the notes after the results.", "values": {"sites": {"W": {"Vzz_1e21_V_per_m2": -11.2, "asymmetry": 0.0}, "Mo1": {"Vzz_1e21_V_per_m2": -7.95, "asymmetry": 0.0, "Vzz_axis": "along c", "isotope": "95Mo", "quadrupole_coupling_size_MHz": 4.23, "highest_NQR_line_MHz": 1.27}, "Mo2": {"Vzz_1e21_V_per_m2": -7.94, "asymmetry": 0.0, "Vzz_axis": "along c", "isotope": "95Mo", "quadrupole_coupling_size_MHz": 4.22, "highest_NQR_line_MHz": 1.27}, "Te": {"Vzz_1e21_V_per_m2": -14.3, "asymmetry": 0.0}, "Se1": {"Vzz_1e21_V_per_m2": -10.7, "asymmetry": 0.0}, "Se2": {"Vzz_1e21_V_per_m2": -10.9, "asymmetry": 0.0}, "Se3": {"Vzz_1e21_V_per_m2": -10.9, "asymmetry": 0.0}}}, "structure": {"cell": {"a": 3.362, "c": 26.747}, "sites": [["W", "1a", 0, 0, 0], ["Mo", "1b", 0, 0, 0.5], ["Mo", "2h", "1/3", "2/3", 0.2572], ["Te", "2h", "1/3", "2/3", 0.07], ["Se", "2g", 0, 0, 0.1959], ["Se", "2g", 0, 0, 0.3184], ["Se", "2h", "1/3", "2/3", 0.4387]], "relaxed_in": "r²SCAN+rVV10", "starting_structure": "a calculated one from the Alexandria database"}, "ground_state": {"method": "r²SCAN+rVV10", "program": "dft", "energy_above_hull_meV_per_atom": 44, "magnetic_order": "none"}, "notes_on_the_results": {"notes": ["By Löwdin's projections, Mo1's d orbitals hold 5.21 electrons, and dxy + dx²−y² − (dxz + dyz)/2 − dz² is −0.01, with z along the axis of Vzz; Mo2's d orbitals hold 5.22 electrons, and dxy + dx²−y² − (dxz + dyz)/2 − dz² is −0.01, with z along the axis of Vzz. These counts move charge from anions to cations, so they compare only between sites with like neighbours, and to about 0.03 electron. A positive imbalance makes Vzz more positive, but uneven p orbitals, which aren't counted, often outweigh it.", "The remaining notes are on the crystal's structure and ground state.", "Another structure of this formula, one from the Materials Project in space group P-6m2 too but with its atoms arranged differently, lies 20 meV per atom below the crystal."]}, "run_times": {"this_property": ["r²SCAN+rVV10 single point with electric field gradients (12 atoms, 242 k-points): 36 s on 4 vCPUs (AMD EPYC).", "r²SCAN+rVV10 single point (12 atoms, 242 k-points): 45 s on 4 vCPUs (AMD EPYC).", "Together these used 5.4 vCPU-minutes."]}}